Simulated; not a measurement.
{"formula": "Y2Ir5B4", "space_group": "Fmmm", "property": "surface energy and work function", "of": {"face": "(0 1 0)", "terminations": ["Y2Ir, with 2 B at 1.52 Å beneath it as cut", "2 B, with 4 Ir at 0.91 Å beneath it as cut"]}, "method": {"name": "r²SCAN on a slab", "program": "dft", "known_error": "In our r²SCAN tests, work functions were 0.2 eV too low on average and up to 0.7 (37 faces of 16 crystals), and five elements' mean surface energies within 21% of measurement; compounds' are untested."}, "notes": ["The surface stress is rough: in our test on one face of a metal, it went from 0.8 to 1.9 N/m with the mesh and the thickness.", "The cut breaks 25.7 Y–Ir (3.06 to 3.21 Å), 19.3 Y–B (2.99 to 3.13 Å), 6.4 Ir–B (2.14 Å) and 6.4 Ir–Ir (2.79 Å) bonds per nm², for the two new faces together.", "The slab's two sides differ, so its energy and stress are their means, and any pair of numbers is in the order of the terminations.", "The slab is bare and stoichiometric. A learned potential (PET-OMat) chose its cut and starting positions, from which r²SCAN relaxed it, with its middle held. A reconstruction may have been missed, and no other thickness was tried.", "The values leave out spin–orbit coupling."], "values": {"mean_surface_energy_J_per_m2": 2.03, "work_function_eV": [4.27, 5.15], "mean_tensile_surface_stress_averaged_over_directions_N_per_m": 1.5, "outer_atoms_move_out_from_slab_middle_A": [{"Y": -0.11, "Ir": -0.03}, {"B": -0.27}]}, "structure": {"cell": {"a": 5.479, "b": 9.722, "c": 11.366}, "sites": [["Y", "8i", 0, 0, 0.3602], ["Ir", "4a", 0, 0, 0], ["Ir", "8e", 0.25, 0.25, 0], ["Ir", "8f", 0.25, 0.25, 0.25], ["B", "16m", 0, 0.1559, 0.1331]], "relaxed_in": "r²SCAN", "starting_structure": "a calculated one, made by putting other elements into a structure from the Materials Project or the Crystallography Open Database and relaxing it with the learned potential PET-OMat", "slab": {"atoms": 33, "thickness_A": 14.6, "surface_cell": {"a": 5.48, "b": 6.31, "gamma": 64.3}}}, "ground_state": {"method": "r²SCAN", "program": "dft", "energy_above_hull_meV_per_atom": 0, "magnetic_order": "none"}, "notes_on_the_results": {"notes": ["Another cut of this face gives 2.07 J/m²."]}, "run_times": {"this_property": ["The learned potential PET-OMat, first guess at the structure, which DFT may not use (11 atoms): 12 s on 4 vCPUs (AMD EPYC).", "The learned potential PET-OMat, screening and relaxations of candidate slabs, 3 runs (at most 112 atoms): from 48 s (1 face) to 6.1 min (13 faces) on 16 vCPUs, summing to 7.9 min.", "r²SCAN relaxation in a fixed cell (33 atoms, 49 k-points, cell with vacuum, 5 steps): 1.8 min on 4 vCPUs (Intel Xeon 6975P-C).", "r²SCAN relaxation in a fixed cell (66 atoms, 28 k-points, cell with vacuum, 5 steps): 6 s on one H100 GPU.", "r²SCAN relaxation in a fixed cell, 3 runs (cell with vacuum): from 17 s (22 atoms, 49 k-points, 6 steps) to 1.9 min (33 atoms, 42 k-points, 7 steps) on 16 vCPUs, summing to 3.4 min.", "r²SCAN single point, 4 runs: from 62 s (11 atoms, 1,400 k-points) to 3.8 min (33 atoms, 100 k-points, cell with vacuum) on 4 vCPUs (Intel Xeon), summing to 12 min.", "r²SCAN single point, 6 runs: from 18 s (11 atoms, 1,200 k-points) to 78 s (66 atoms, 48 k-points, cell with vacuum) on 16 vCPUs, summing to 4.4 min.", "Together these used 5.1 vCPU-hours and 6 s of an H100.", "These runs were for 5 cuts of its faces together."]}}